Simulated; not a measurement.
{"formula": "Zr2V3Fe", "space_group": "P6_3/mmc", "property": "magnetocrystalline anisotropy and orbital moments", "method": {"name": "r²SCAN with spin–orbit coupling, in the projected form, by second variation, summed by tetrahedra, without the spins' canting", "program": "dft", "known_error": "On 20 ferromagnetic metals in our tests, given their measured structures and orders, it had the measured easy direction for 16 and the anisotropy constant within a factor of two for 10, but another order can reverse its sign. r²SCAN has no unique form for spins that can tilt. On 60 random magnets with small cells, in the DFT code but with smearing, older PAW data and coarser k-meshes, the spin–orbit part in its multicollinear form, which we trust less, differed from the projected form's by a median of 21%, and had the other sign for 6."}, "notes": ["The anisotropy is for 0 K, and includes the dipolar energy. We haven't tested the orbital moments against measurements.", "The remaining notes are on the crystal's structure and ground state.", "r²SCAN puts the magnetic metals Cr, Fe and Co too low in energy beside many of their compounds, so one that has been made can seem unstable, most of all where that element is among its competing phases.", "r²SCAN can give a metal moments that are too large, or that the real one lacks, and can choose the wrong order."], "caution": "The crystal's structure or ground state is in some doubt; see the notes after the results.", "structure": {"cell": {"a": 5.287, "c": 8.059}, "sites": [["Zr", "4f", "1/3", "2/3", 0.0579], ["V", "6h", 0.8323, 0.6646, 0.25], ["Fe", "2a", 0, 0, 0]], "relaxed_in": "r²SCAN", "starting_structure": "a guess, made by putting other elements into another crystal's structure, and relaxing or resizing it with learned potentials"}, "values": {"anisotropy_constant_MJ_per_m3": -0.85, "anisotropy_energy_meV_per_magnetic_atom": -0.13, "easy_plane_at_right_angles_to": "c", "direction_is_clear_of_the_k_point_error": true, "orbital_moments_μB": {"spins along c": {"Zr": 0.0, "V": -0.014, "Fe": 0.04}, "spins along a": {"Zr": -0.004, "V": -0.025, "Fe": 0.037}}}, "ground_state": {"method": "r²SCAN", "program": "dft", "energy_above_hull_meV_per_atom": 7, "magnetic_order": "antiferromagnetic"}, "notes_on_the_results": {"notes": ["In the calculated order, spins are opposed in all of the Fe–V pairs at 2.53 Å and in 2/3 of the V–V pairs at 2.63 Å. The real crystal's pattern can be another.", "Spin–orbit coupling is added to the collinear state by second variation. In r²SCAN the spin moments within atomic spheres are Zr ±0.03; V ±1.00 and ±0.88; Fe ±2.07 μB. The magnetic atoms are taken to be those of V and Fe.", "The spins lie in the plane at right angles to c. Along c they cost 0.129 meV per magnetic atom more, so K = −0.85 MJ/m³, to within about 0.01 from the k-points and how they are summed. The order has less symmetry than the crystal, and this is for the domain whose spins are reversed by the shortest step along [110] and kept by that along a.", "In meV per magnetic atom, the energy along a less that along c is made of −0.111 from spin–orbit coupling in second variation with smearing, −0.003 from removing the smearing and −0.015 from the dipolar fields between the atoms (without a sample's shape). Half the change in each element's spin–orbit energy is Zr −0.066, V +0.012, Fe −0.057. That splits what two elements cause together equally between them, and would add up to the first part if second order were exact.", "Orbital moments are means over a site's atoms, projected on orthogonalised (Löwdin) atomic orbitals, in second variation, and positive where parallel to the atom's spin.", "The dipolar part is summed over the spin density of the run without spin–orbit coupling. It leaves out each atom's field on itself, taking an atom to be all the points that lie nearest to it.", "In its projected form, r²SCAN sees the spin density only along the direction that is being tested, so a tilt of the spins away from that direction has no exchange field. Symmetry lets the spins cant when they lie along some of these directions. The projected form leaves out the energy of that canting, which can exceed the whole anisotropy, and reverse its sign.", "The finest k-mesh has 864 points. The directions' energies are summed on it by tetrahedra, which have no smearing but converge more slowly with the k-mesh. The density, the spin and orbital moments and the elements' shares have a Gaussian smearing of 0.1 eV. The PAW data and the cutoff, of 561 eV, are the defaults of the DFT code.", "The remaining notes are on the crystal's structure and ground state.", "In its magnetic order, a distortion strains the crystal by up to 0.3%, which is averaged out in the structure that is given."]}, "run_times": {"this_property": ["r²SCAN single point (24 atoms, 108 k-points, spin-polarised): 32 s on 8 vCPUs (Intel Xeon).", "NumPy and SciPy, dipolar sum over the spin density: 12 s on 8 vCPUs (Intel Xeon).", "r²SCAN single point with force-theorem magnetic anisotropy, continued from the converged state (24 atoms, 108 k-points, 864-point k-mesh for the non-self-consistent bands, spin-polarised): 8.4 min on 8 vCPUs (Intel Xeon).", "Together these used 73 vCPU-minutes."]}}